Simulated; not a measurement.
{"formula": "CaLa2BiO6", "space_group": "R3", "property": "electric field gradients and quadrupole couplings", "method": {"name": "r²SCAN", "program": "dft", "known_error": "In our tests on 74 crystals, none a known magnet or with a U, 83 quadrupole couplings lay typically 10% from the measured ones, but small ones can be far off, and in four salts with nearly degenerate d orbitals Fe's Mössbauer splittings were mostly 1.6 to 3 times too large."}, "notes": ["The gradients are for atoms at rest. Vzz is the tensor's principal value of largest size. A coupling is the size of eQVzz/h, for the isotope's tabulated quadrupole moment Q (Stone, IAEA, INDC(NDS)-0833, 2021, and for Bi arXiv:2503.19488). A site's number counts its element's sites in the structure's order. The gradients are calculated with harder PAW data than usual, which can change the gradients at elements other than Bi by about a tenth.", "Spin–orbit coupling is left out, which can move the gradients at and beside Bi. In our tests it moved some heavy elements' by next to nothing, and Bi's in Bi₂Se₃ by over half.", "The gradients are those of the magnetic state, whose order, uneven filling of the orbitals or slight distortion can give a site a gradient or an asymmetry that the structure's symmetry forbids. Where it makes a site's atoms differ, the largest is given. An NQR line leaves out the hyperfine field of that order, which would split it.", "The remaining notes are on the crystal's structure and ground state.", "r²SCAN can choose the wrong magnetic order, or give one to a crystal that really has none."], "caution": "The crystal's structure or ground state is in some doubt; see the notes after the results.", "values": {"sites": {"Ca": {"Vzz_1e21_V_per_m2": 1.37, "asymmetry": 0.0, "isotope": "43Ca", "quadrupole_coupling_size_MHz": 1.35, "highest_NQR_line_MHz": 0.29}, "La1": {"Vzz_1e21_V_per_m2": 17.2, "asymmetry": 0.0, "isotope": "139La", "quadrupole_coupling_size_MHz": 85.7, "highest_NQR_line_MHz": 18.4}, "La2": {"Vzz_1e21_V_per_m2": 12.6, "asymmetry": 0.0, "isotope": "139La", "quadrupole_coupling_size_MHz": 62.8, "highest_NQR_line_MHz": 13.5}, "Bi": {"Vzz_1e21_V_per_m2": -3.15, "asymmetry": 0.0, "Vzz_axis": "along c", "isotope": "209Bi", "quadrupole_coupling_size_MHz": 32.1, "highest_NQR_line_MHz": 5.36}, "O1": {"Vzz_1e21_V_per_m2": 5.38, "asymmetry": 0.39, "isotope": "17O", "quadrupole_coupling_size_MHz": 3.33, "highest_NQR_line_MHz": 0.972}, "O2": {"Vzz_1e21_V_per_m2": 6.39, "asymmetry": 0.2, "isotope": "17O", "quadrupole_coupling_size_MHz": 3.96, "highest_NQR_line_MHz": 1.18}}}, "structure": {"cell": {"a": 6.061, "c": 15.104}, "sites": [["Ca", "3a", 0, 0, 0], ["La", "3a", 0, 0, 0.2275], ["La", "3a", 0, 0, 0.7276], ["Bi", "3a", 0, 0, 0.5043], ["O", "9b", 0.0239, 0.7328, 0.6024], ["O", "9b", 0.0293, 0.3048, 0.1062]], "relaxed_in": "r²SCAN", "starting_structure": "a calculated one from the Alexandria database"}, "ground_state": {"method": "r²SCAN", "program": "dft", "energy_above_hull_meV_per_atom": 97, "magnetic_order": "antiferromagnetic", "kind_of_order_is_decided_in_this_method": false}, "notes_on_the_results": {"notes": ["By Löwdin's projections, Bi's p orbital along the axis of Vzz holds 0.58 electrons, and the two across it 0.56 each on average. These counts move charge from anions to cations, so they compare only between sites with like neighbours, and to about 0.03 electron. In our tests an imbalance of under 0.2 electron followed the gradient poorly.", "The remaining notes are on the crystal's structure and ground state.", "The magnetic order is undecided, since the lowest states are too close to rank with confidence.", "The gap depends on the order: in r²SCAN and on the same k-points, another state, with a net moment of 1.0 μB per formula unit, has a gap that is 0.27 eV narrower.", "Where a spin is spread over several atoms, as here, the gap in r²SCAN was typically about half of HSE06's in our tests.", "By the formula's charges, its Bi has a partly filled s shell, so in the real crystal those ions may split into two valences, and have no moments. In our tests the lowest forms of BaBiO₃, SrBiO₃ and BiO₂ had two Bi sites and no moments."]}, "run_times": {"this_property": ["r²SCAN single point with electric field gradients (20 atoms, 108 k-points, spin-polarised, 800 eV cutoff): 34 s on 16 vCPUs (AMD EPYC).", "r²SCAN single point (20 atoms, 108 k-points, spin-polarised): 34 s on 16 vCPUs (AMD EPYC).", "Together these used 18 vCPU-minutes."]}}